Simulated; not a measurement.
{"formula": "NiRuRh2", "space_group": "P4/mmm", "property": "magnetic moments under pressure", "method": {"name": "r²SCAN, from cells of slightly less and more volume with the shape and atoms relaxed, at 0 K", "program": "dft", "known_error": "In our tests of r²SCAN on three strongly magnetic metals, the net moment's fall with pressure was within 12% of the measured one in two of them, but three times too small in YFe₂, and in 29 crystals whose d ln m/d ln V was 1 or more, another meta-GGA found no magnetic order in half, and typically differed by a factor of two in the rest."}, "notes": ["The remaining notes are on the crystal's structure and ground state.", "r²SCAN can give a metal moments that are too large, or that the real one lacks, and can choose the wrong order."], "structure": {"cell": {"a": 2.665, "c": 7.306}, "sites": [["Ni", "1a", 0, 0, 0], ["Ru", "1b", 0, 0, 0.5], ["Rh", "2h", 0.5, 0.5, 0.2445]], "relaxed_in": "r²SCAN", "starting_structure": "a calculated one from the Alexandria database"}, "values": {"log_moment_slope_with_log_volume": 2.42, "hydrostatic_bulk_modulus_GPa": 266}, "ground_state": {"method": "r²SCAN", "program": "dft", "energy_above_hull_meV_per_atom": 44, "magnetic_order": "ferromagnetic"}, "notes_on_the_results": {"notes": ["With 2% less and more volume (steps of 0.02 in ln V), and the shape and atoms relaxed, in the same magnetic order, the pressure changes by +5.60 and −5.06 GPa, which is a bulk modulus of 266 GPa. Each 1% of volume changes a by 0.31% and c by 0.37%.", "The integral of the spin density's size, which is 0.38 μB per atom, changes by −4.91% when squeezed and by +4.76% when stretched, so d ln m/d ln V is 2.42. The net moment changes by −0.043 and +0.039 μB per formula unit."]}, "run_times": {"this_property": ["r²SCAN relaxation in a fixed cell, 5 runs (4 atoms, 3,888 k-points, spin-polarised): from 19 s to 40 s (both of those: 3 steps) on 16 vCPUs (Intel Xeon), summing to 2.3 min."]}}